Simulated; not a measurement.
{"formula": "ZnW2O6", "space_group": "Cc", "property": "dielectric response", "method": {"name": "r²SCAN+U (U = 3 eV on W) finite displacements for the vibrations and the Born charges, by forces and Berry phases, and PBEsol+U (U = 6.2 eV on W) perturbation theory for the electronic permittivity, at 0 K, in its magnetic order", "program": "dft", "known_error": "In our tests on magnetic insulators, nearly all with a U, PBEsol's electronic permittivity on its own structures was typically 17% above the measured one (17 crystals, whose mean errors ran from 5 to 40%), and in CrN, where it stood in as it does here, both permittivities were about 35% above those of one measured film, but no tested crystal had a moment on a 4d or 5d metal."}, "notes": ["The indices and the reflectance, at normal incidence, hold well below the gap and above the vibrations, and the polarisability is by Clausius and Mossotti's relation. A single permittivity is a mean over directions, and the single index and the reflectance follow from the mean electronic permittivity. The principal indices are listed lowest first, and the birefringence is their spread.", "Tensors have x along a and y in the plane of a and b, and a Born tensor is that of the atom at its site's listed position, with a row for each direction of the field. An element's sites are numbered in the structure's order.", "The listed frequencies are harmonic, at Γ and transverse, with each degenerate set given once. Stability away from Γ wasn't calculated.", "The values leave out spin–orbit coupling.", "The remaining notes are on the crystal's structure and ground state.", "The gap in r²SCAN+U may be too narrow, but a U on Mo or W can also open a gap in a crystal that is really a metal.", "The magnetic orders were compared without spin–orbit coupling, which is strong on W, and can change which is lowest.", "r²SCAN+U can choose the wrong magnetic order, or give one to a crystal that really has none.", "A U can give moments to a compound with one d electron that really has none, as it does the metal SrVO₃, and VO₂, whose ions really pair.", "With a U, an order of the d orbitals can distort a crystal far more than it really does."], "caution": "Some of these results are doubtful; see the notes after them.", "values": {"static_permittivity": 32.1, "electronic_permittivity": 6.46, "ionic_permittivity": 25.6, "refractive_index": 2.54, "principal_refractive_indices": [2.446, 2.577, 2.6], "birefringence": 0.154, "reflectance_below_the_gap": 0.189, "electronic_polarisability_Å3_per_formula_unit": 16.4, "static_permittivity_tensor": [[24.8, 0, -2.4], [0, 38.7, 0], [-2.4, 0, 32.8]], "electronic_permittivity_tensor": [[6.01, 0, -0.15], [0, 6.64, 0], [-0.15, 0, 6.73]], "born_charges_e": [{"site": "Zn1", "mean": 2.42, "tensor": [[2.29, 0.28, -0.15], [-0.06, 2.57, 0.17], [0.31, -0.08, 2.41]]}, {"site": "Zn2", "mean": 2.36, "tensor": [[2.14, 0.34, -0.23], [-0.11, 2.45, 0.25], [-0.47, -0.17, 2.48]]}, {"site": "W1", "mean": 7.32, "tensor": [[7.1, -1.05, -1.3], [-1.09, 7.98, 0.49], [0.76, -0.01, 6.88]]}, {"site": "W2", "mean": 7.27, "tensor": [[7.26, -1.1, -1.53], [-0.83, 8.37, 0.44], [-0.18, 0.22, 6.2]]}, {"site": "W3", "mean": 6.96, "tensor": [[6.07, 0.13, 0.73], [0.14, 7.31, 0.06], [-1.54, -0.04, 7.51]]}, {"site": "W4", "mean": 7.11, "tensor": [[5.97, -0.16, 1.32], [-0.03, 7.83, -0.11], [-1.06, 0.19, 7.54]]}, {"site": "O1", "mean": -2.9, "tensor": [[-3.61, 2.04, 0.81], [2.22, -3.49, 0.1], [0.97, -0.58, -1.6]]}, {"site": "O2", "mean": -2.92, "tensor": [[-3.37, 1.98, 0.64], [2.29, -3.68, 0.19], [0.52, 0.12, -1.71]]}, {"site": "O3", "mean": -2.64, "tensor": [[-3.04, -1.95, -0.07], [-1.7, -3.43, 0.1], [-0.18, 0.27, -1.44]]}, {"site": "O4", "mean": -3.03, "tensor": [[-3.05, 2.47, -0.04], [2.11, -4.46, -0.6], [-0.74, 0.17, -1.57]]}, {"site": "O5", "mean": -2.69, "tensor": [[-3.13, 1.96, 0.04], [1.75, -3.59, -0.42], [-0.32, 0.17, -1.35]]}, {"site": "O6", "mean": -3.02, "tensor": [[-3.12, -2.58, -0.26], [-2.15, -4.37, 0.3], [-0.43, 0.11, -1.58]]}, {"site": "O7", "mean": -2.94, "tensor": [[-2.0, 0.19, 0.02], [-0.01, -1.23, 0.09], [-0.45, 0.07, -5.58]]}, {"site": "O8", "mean": -2.87, "tensor": [[-2.18, 0.15, -0.16], [-0.06, -1.22, -0.01], [1.1, 0.15, -5.22]]}, {"site": "O9", "mean": -2.8, "tensor": [[-1.15, -0.04, 0.03], [-0.16, -1.35, 0.15], [-0.21, 0.02, -5.9]]}, {"site": "O10", "mean": -2.33, "tensor": [[-1.08, -0.03, 0.39], [-0.11, -1.68, 0.15], [0.85, 0.17, -4.22]]}, {"site": "O11", "mean": -2.73, "tensor": [[-2.61, 1.88, -0.08], [1.98, -4.13, 0.53], [0.8, -0.17, -1.45]]}, {"site": "O12", "mean": -2.58, "tensor": [[-2.47, 1.73, -0.17], [1.86, -3.89, 0.46], [0.27, 0.3, -1.38]]}], "infrared_active_frequencies_cm-1": [49, 55, 69, 83, 86, 91, 91, 97, 102, 102, 106, 107, 115, 127, 128, 136, 140, 141, 146, 166, 172, 173, 183, 191, 197, 197, 203, 208, 214, 214, 221, 226, 227, 233, 243, 244, 244, 250, 253, 259, 262, 267, 268, 271, 278, 283, 287, 288, 290, 294, 303, 309, 312, 315, 321, 335, 341, 342, 349, 364, 365, 371, 377, 385, 389, 394, 405, 409, 412, 419, 420, 425, 432, 434, 444, 454, 468, 478, 483, 506, 510, 516, 527, 532, 536, 543, 558, 575, 579, 581, 592, 614, 623, 636, 653, 680, 683, 703, 790, 809, 819, 836, 843, 871, 878], "permittivity_that_each_adds": [1.5, 0.2, 0.04, 0.22, 0.0, 0.0, 0.17, 0.43, 0.24, 0.0, 0.09, 0.06, 0.09, 0.14, 0.17, 1.3, 0.09, 0.26, 0.29, 0.52, 0.99, 0.12, 0.75, 2.17, 0.0, 0.58, 0.01, 0.6, 0.35, 0.21, 0.4, 0.98, 0.05, 0.74, 0.22, 1.05, 0.04, 0.16, 0.07, 0.1, 0.02, 0.34, 0.24, 0.5, 0.83, 0.0, 0.21, 0.08, 1.12, 0.61, 0.0, 0.19, 0.19, 0.37, 0.47, 0.16, 0.0, 0.22, 0.52, 0.01, 0.05, 0.2, 0.0, 0.06, 0.06, 0.0, 0.0, 0.1, 0.01, 0.0, 0.12, 0.02, 0.03, 0.02, 0.25, 0.04, 0.01, 0.07, 0.0, 0.46, 0.06, 0.01, 0.03, 0.16, 0.03, 0.01, 0.12, 0.01, 0.36, 0.07, 0.86, 0.05, 0.29, 0.02, 0.37, 0.01, 0.07, 0.13, 0.0, 0.0, 0.01, 0.01, 0.0, 0.0, 0.01], "other_optical_frequencies_cm-1": [], "highest_polar_longitudinal_frequency_cm-1": 883}, "structure": {"cell": {"a": 10.15, "b": 11.252, "c": 8.978, "beta": 123.74}, "sites": [["Zn", "4a", 0, 0.1228, 0], ["Zn", "4a", 0.0006, 0.3758, 0.501], ["W", "4a", 0.1022, 0.1296, 0.7409], ["W", "4a", 0.11, 0.3798, 0.2476], ["W", "4a", 0.3559, 0.1254, 0.2555], ["W", "4a", 0.3664, 0.3739, 0.7591], ["O", "4a", 0.0054, 0.4878, 0.3122], ["O", "4a", 0.0061, 0.2376, 0.8207], ["O", "4a", 0.1792, 0.2632, 0.6792], ["O", "4a", 0.1815, 0.2425, 0.1854], ["O", "4a", 0.1845, 0.4886, 0.6801], ["O", "4a", 0.1858, 0.005, 0.1901], ["O", "4a", 0.3085, 0.3733, 0.4961], ["O", "4a", 0.3125, 0.124, 0.0122], ["O", "4a", 0.42, 0.3743, 0.0023], ["O", "4a", 0.4261, 0.1222, 0.4923], ["O", "4a", 0.4917, 0.2391, 0.8108], ["O", "4a", 0.4958, 0.491, 0.3177]], "relaxed_in": "r²SCAN+U (U = 3 eV on W)", "starting_structure": "a calculated one from the Alexandria database"}, "ground_state": {"method": "r²SCAN+U", "program": "dft", "energy_above_hull_meV_per_atom": 105, "magnetic_order": "ferrimagnetic"}, "notes_on_the_results": {"notes": ["Perturbation theory here doesn't take r²SCAN with spin, so the electronic permittivity is PBEsol+U's, on the same structure. HSE06 gave no electronic permittivity. In HSE06 the crystal doesn't keep its magnetic order. So PBEsol stood in for HSE06, with a U of 6.2 eV on W. In our tests PBEsol+U's value was 8 to 34% above HSE06's in seven magnets, and 81% in one with a narrow gap, so it doesn't compare well with another crystal's in HSE06.", "Of the 25.6 that the ions add to the mean permittivity, 2.17 comes from the vibration at 191 cm⁻¹ (kinetic energy 39% W, 35% O and 26% Zn). The lowest vibration that adds 0.1 or more is at 49 cm⁻¹ (83% O and 13% Zn), and adds 1.50. The polar vibrations' mean frequency, weighted by what each adds and taken over inverse squares, is 140 cm⁻¹.", "The lowest optical vibration's kinetic energy is 83% O and 13% Zn, and the highest one's 99% O.", "In this method a strain lowers the structure's energy, so it is mechanically unstable, and these values are for it undistorted.", "With so narrow a gap the electronic permittivity can be far off.", "Whether it has a gap depends on its magnetic state, since it is a metal in at least one other that was tried.", "For comparison, the crystal was relaxed again and calculated wholly in PBEsol, with a U of 6.2 eV on W. Its volume there is 0.1% larger. Its gap on the k-mesh is then 1.26 eV. That gives a mean electronic permittivity of 6.42 and a static one of 27.9, with the lowest vibration at 55 cm⁻¹. That relaxation, and any run in PBEsol with phonons or Berry phases, count in this record's times, but not in its values.", "The remaining notes are on the crystal's structure and ground state.", "The crystal's relaxation began in space group Pmn2_1 with 18 atoms in the primitive cell, and didn't keep that symmetry."]}, "run_times": {"this_property": ["r²SCAN+U finite-difference Γ-point phonons with their ground state (36 atoms, 60 k-points, spin-polarised): 3.2 h on 16 vCPUs (AMD EPYC).", "r²SCAN+U single point with Berry-phase polarisation, 109 runs (36 atoms, 5×5×5 k-mesh, spin-polarised): 7.0 to 25 min each on 16 vCPUs, summing to 19 h.", "HSE06 single point (36 atoms, 3×3×3 k-mesh, spin-polarised): 32 min on 16 vCPUs (AMD EPYC).", "PBEsol+U single point, 2 runs (36 atoms, 3×3×3 k-mesh, spin-polarised): 69 to 73 s each on 4 vCPUs (AMD EPYC).", "PBEsol+U single point, 2 runs (36 atoms, 100 k-points, spin-polarised): 46 s to 1.9 min each on 16 vCPUs.", "PBEsol+U search for the lowest filling of the orbitals (36 atoms, 9 k-points, spin-polarised, light settings): 3.8 min on 4 vCPUs (AMD EPYC).", "PBEsol+U single point with band energies, 6 runs (36 atoms, 100 k-points, spin-polarised): from 56 s (bands at 15 k-points) to 83 s (bands at 46 k-points) on 16 vCPUs (AMD EPYC), summing to 7.0 min.", "PBEsol+U DFPT permittivity and Born charges with their ground state (36 atoms, 60 k-points, 96-point k-mesh for the field's response in a reduced basis, spin-polarised): 13 min on 32 vCPUs (AMD EPYC).", "PBEsol+U relaxation (36 atoms, 3×3×3 k-mesh, spin-polarised, 8 steps): 68 s on 16 vCPUs (AMD EPYC).", "PBEsol+U DFPT Γ-point phonons, permittivity and Born charges with their ground state (36 atoms, 60 k-points, further k-points of its own for the field's response, spin-polarised): 27 min on 16 vCPUs (AMD EPYC).", "Together these used 373 vCPU-hours."]}}